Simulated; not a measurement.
{"formula": "NiCu5Ge2", "space_group": "Pbam", "property": "plasma frequency and Fermi velocity", "method": {"name": "r²SCAN", "program": "The DFT code and BoltzTraP2 26.3.1", "known_error": "In our tests on 28 metals, its plasma frequencies missed the measured ones by 13% in the median and were mostly too high, most of all in the magnets Fe and FeSn, at 1.7 and 2.6 times the measured."}, "notes": ["BoltzTraP2 interpolated the bands from 3311 irreducible k-points. The sums over the Fermi surface are at 300 K, without spin–orbit coupling. The plasma frequency is Drude's, unscreened. All electrons are taken to have one mean free path λ, which isn't calculated. Correlations that make electrons heavier are left out."], "structure": {"cell": {"a": 5.179, "b": 10.381, "c": 3.603}, "sites": [["Ni", "2a", 0, 0, 0], ["Cu", "2c", 0, 0.5, 0], ["Cu", "4g", 0.0167, 0.2498, 0], ["Cu", "4h", 0.2357, 0.6286, 0.5], ["Ge", "4h", 0.2308, 0.8819, 0.5]], "relaxed_in": "r²SCAN", "starting_structure": "a calculated one from the Alexandria database"}, "values": {"plasma_frequency_eV": 6.33, "rms_fermi_velocity_1e5_m_per_s": 7.04, "resistivity_times_mean_free_path_1e-16_ohm_m2": 9.02, "lowest_plasma_frequency_eV": 5.95, "highest_plasma_frequency_eV": 6.6, "resistivity_times_mean_free_path_along_best_axis_1e-16_ohm_m2": 8.16, "resistivity_times_mean_free_path_along_worst_axis_1e-16_ohm_m2": 9.99}, "ground_state": {"method": "r²SCAN", "program": "dft", "energy_above_hull_meV_per_atom": 57, "magnetic_order": "none"}, "notes_on_the_results": {"notes": ["The plasma frequency is 6.60 eV along a, 6.43 along c and 5.95 along b, with a root mean square of 6.33. On their own k-mesh, these sums have 0.37 states per eV and atom at the Fermi level.", "The resistivity times λ is 8.16 × 10⁻¹⁶ Ω m² along a, 9.10 along c and 9.99 along b, with a harmonic mean of 9.02."]}, "run_times": {"this_property": ["r²SCAN single point with band energies, 15 runs (16 atoms, 240 k-points): from 20 s (bands at 320 k-points) to 62 s (bands at 552 k-points) on 16 vCPUs, summing to 10 min.", "BoltzTraP2, band interpolation and Boltzmann transport, 4 runs (16 atoms, 8 bands): from 7 s (88 irreducible k-points) to 15 s (1,215 irreducible k-points) on 4 vCPUs (AMD EPYC), summing to 37 s.", "BoltzTraP2, band interpolation and Boltzmann transport (16 atoms, 8 bands, 3,311 irreducible k-points): 40 s on 32 vCPUs (Intel Xeon).", "Together these used 3.1 vCPU-hours."]}}